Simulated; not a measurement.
{"title": "Solution and diffusion of O in amorphous Ti₃₅Si₂₂N₄₃", "host": "amorphous Ti₃₅Si₂₂N₄₃", "guest": "O", "method": "Plane-wave PAW DFT in VASP 6.6.1, as means over periodic cells of 100 to 120 atoms that learned potentials quenched. The learned potential PET-MAD-S 1.6 mapped the guest's sites and hops. r²SCAN chose among them, and relaxed the lowest site and the highest saddle. PBEsol and RPBE are single points on those structures, scaled to their own volumes of the host, and may themselves prefer others. The searches, relaxations and vibrations used 400 eV, the k-point (¼, ¼, ¼), Gaussian smearing of 0.15 eV and, for most elements, cheaper PAW files. The final single points used 500 eV, a shifted 2×2×2 mesh and smearing of 0.1 eV, extrapolated to none, with the files N_GW_new, O_GW_new, Si, Ti_sv. Atoms were moved without spin. r²SCAN's final run was repeated from starting moments for the glass alone, and for another structure if that or a rough test of its own gained over 0.01 eV. The lower counts, and the other methods have no spin. r²SCAN favours moments, so a few μB in a cell needn't mean that the real glass is magnetic. The potential's own forces on the glass alone were subtracted from it, and we added weak springs against the glass's rearrangements, which it puts too low. Sites and tops were ranked by DFT's single points, less the potential's estimate of their further relaxation, and it also chose the steps of DFT's relaxations. The highest saddle was converged on DFT's forces, has a negative curvature along its mode, and was relaxed to both sides. The energies of the other sites and tops are r²SCAN's single points at structures that the potential relaxed, and so are too high, and can lie over the converged saddle. The chain's neighbours and jumps are all the potential's, and its sample of places is spread evenly over the potential's ranking.", "lab_check": "This sort of case hasn't been checked against measurements. For H in metallic glasses, the same calculation mostly gave barriers that were too high, by 30 to 80%, and too low a D.", "known_errors": "Six cells with H, O or F were repeated in r²SCAN in four ways: on a 3×3×3 mesh, at 600 eV with more exact PAW files, relaxed on the final settings, and in a second program (our DFT code). The activation energy of diffusion moved by at most 0.08 eV or 6%, and the solution energy by at most 0.03 eV or 14% for H, and 0.11 eV or 3% for O and F. The search can err by more. A harder map, from another seed, changed neither energy in three cells with H. In six with O or F it left the solution energy alone, and changed the activation energy by −7 to +3%, or once by −13% through a fall of the glass's own. In three with Cl it moved the solution energy by −0.9 to +0.2 eV (up to 70%), and the activation energy by −8 to +39%. Relaxing four more sites in DFT gave a lower total energy in 2 of 12 cells with O or F, by 8 and 24% of the activation energy, perhaps through falls of the glass's own. No other guest had these tests. They came before a further search, with the guest in each host atom's place, which a cell names if it had it. Between the cells of one glass, the activation energy of diffusion has a standard deviation of about 15%. The solution energy's is 0.06 eV for H in alloys and 0.2 eV in nitrides and carbides (of a typical 0.4 eV), 0.2 to 0.3 eV for N, O and F (about 10%), 0.3 to 0.4 eV for B, C and Cl (35 to 50%), and 0.2, 0.45 and 0.7 eV for He, S and Ar (about 20%). Br's is 0.7 eV, as large as its typical value. A smaller difference between two hosts may be chance.", "the_host": {"cells": "3 periodic cells with no surface, chosen from four or five for a low energy and no strong Bragg peak, though so small a cell can be partly ordered or demixed. Learned potentials quenched them from the melt (NEP89, under 1 GPa, at about 90 K/ps; PET-MAD-S 1.6 at about 200 K/ps), with springs to keep hot anions from pairing. The learned PET-MAD-S 1.6 annealed each briefly and kept whichever of 470 or more local disturbances, swaps of unlike atoms among them, lowered it, and r²SCAN relaxed it to about zero stress, in our DFT code, which also gave its density and modulus. Such a glass can still settle further, and a deposited film can be more porous, less pure or crystalline.", "atoms_in_a_cell": {"N": 50, "Si": 26, "Ti": 40}, "density_g_cm3": 4.0, "rough_bulk_modulus_GPa": 170.0, "N_within_2.2_Å_of_a_Si_by_cell": [2.0, 2.1, 1.8]}, "definitions": "The guest is one added, neutral atom in a cell of fixed size. No atom is taken out, so a slow reaction with the film could end lower. Its solution energy is that of the lowest site found, over the glass and one atom's share of triplet O₂ gas, in the same method. The activation energy of permeation is that of the highest saddle on the lowest chain of hops found that repeats without end, in whichever direction is easiest, from the same zero, and can be negative. That of diffusion is the difference of the two. Both are for a dilute guest that has found the lowest site, with no pores, surfaces or other guests, and none of the three includes vibrations. A chain restores the glass once in each period, so any easier way that leaves it changed, as by trading places with its atoms, is missed. Sites at which the potential shows that the glass has had a fall of its own aren't used. Where DFT still finds that the glass's moves at the site or the saddle lower it without the guest, that energy counts from the lower glass. The guest's own damage can hide such a fall, and none is taken out of the total energies of the chain and the other places. Vibrations are the guest's own, harmonic, with the host held, and at the saddle the two highest count. All three can be real there, since the unstable mode also moves the host. A zero-point term is to be added to its energy. D can be off by several orders of magnitude, and by most when cold. It's the chain's mean squared jump times the quantum harmonic rate from the lowest site over the highest saddle, with no tunnelling, no other sites filled and no other saddles. Its mean over the cells is geometric. A partial volume comes from the rise in pressure and the host's rough bulk modulus, and so does the estimated change at a relaxed volume, which isn't included in any value. Neighbours are at most 15% farther than the nearest atom, or 28% once each distance is divided by the sum of the two covalent radii. atoms_near gives the x, y and z from the guest, in Å, of the atoms within 3.4 Å. Charges are Bader's.", "means_over_the_cells": {"solution_energy_eV": {"r²SCAN": -4.54, "PBEsol": -4.3, "RPBE": -3.79}, "activation_energy_of_permeation_eV": {"r²SCAN": -2.12, "PBEsol": -2.01, "RPBE": -1.5}, "activation_energy_of_diffusion_eV": {"r²SCAN": 2.42, "PBEsol": 2.29, "RPBE": 2.29}, "zero-point_terms_eV": {"r²SCAN": {"solution_energy": 0.04, "activation_energy_of_permeation": 0.01, "activation_energy_of_diffusion": -0.03}}, "log10_of_D_in_m²_per_s": {"25 °C": {"r²SCAN": -47.3, "PBEsol": -45.1, "RPBE": -45.2, "spread": 2.3}, "100 °C": {"r²SCAN": -39.2, "PBEsol": -37.3, "RPBE": -37.4, "spread": 1.8}, "400 °C": {"r²SCAN": -24.6, "PBEsol": -23.6, "RPBE": -23.7, "spread": 1.0}}, "log10_of_the_ideal_gas's_pressure_in_bar_that_half_fills_the_lowest_site": {"25 °C": {"r²SCAN": -143.2, "PBEsol": -135.1, "RPBE": -118.0, "spread": 25.2}, "100 °C": {"r²SCAN": -112.5, "PBEsol": -106.0, "RPBE": -92.4, "spread": 20.1}, "400 °C": {"r²SCAN": -58.2, "PBEsol": -54.6, "RPBE": -47.0, "spread": 11.1}}}, "methods_agree_on_the_sign_of": {"solution_energy": true, "activation_energy_of_permeation": true}, "methods'_spread_as_a_%_of_the_activation_energy_of_diffusion": 6, "by_cell": {"cell 1": {"search": "On the potential, 220 starts, 100 shakes of the lower sites and 367 rough paths gave sites at 125 places over 1 Å apart, and 41 saddles. No saddles were found to join 2 of the paths that were refined, which count by their highest points. In its further search for the lowest site, 1384 starts had the guest in a host atom's place, and that atom in a hole beside it.", "solution_energy_eV": {"r²SCAN": -3.93, "PBEsol": -3.78, "RPBE": -3.24}, "activation_energy_of_permeation_eV": {"r²SCAN": -1.89, "PBEsol": -1.78, "RPBE": -1.4}, "activation_energy_of_diffusion_eV": {"r²SCAN": 2.04, "PBEsol": 2.0, "RPBE": 1.84}, "r²SCAN": {"lowest_site": {"neighbours_Å": "Ti 1.94, Ti 1.98, Ti 2.05, Ti 2.39", "charge_e": -1.25, "cell's_moment_μB": {"with_the_guest": 0.0, "glass_alone": 2.04}, "wavenumbers_per_cm": "368, 439, 577", "partial_volume_Å³": 2.9, "estimated_change_at_a_relaxed_volume_eV": -0.01, "host's_largest_move_Å": "N 0.30", "without_the_guest": "the glass relaxes back", "atoms_near": "Ti 0.72 -1.50 0.99; Ti -0.72 -0.97 -1.57; Ti 1.74 0.52 -0.95; N 0.09 0.79 -2.24; Ti -2.10 0.13 1.15; N -0.04 2.64 -0.10; N -1.03 -1.23 2.11; Si -0.86 2.09 -1.51; N -0.11 -2.72 -0.35; N 2.38 -1.33 -0.38; N -2.47 -1.11 -0.62; Si -0.83 2.28 1.45; N -2.52 1.72 -1.10; Ti -1.89 -2.67 0.62; Ti -0.34 0.50 3.31; Si 3.11 -0.66 1.20"}, "highest_saddle": {"neighbours_Å": "Si 1.83, Ti 1.94, Ti 2.04, Ti 2.13", "charge_e": -1.37, "cell's_moment_μB": {"with_the_guest": 1.3, "glass_alone": 2.04}, "wavenumbers_per_cm": "421, 479, 562", "partial_volume_Å³": 12.5, "estimated_change_at_a_relaxed_volume_eV": -0.07, "host's_largest_move_Å": "N 1.05", "without_the_guest": "the glass relaxes back", "atoms_near": "Si 0.90 0.78 -1.39; Ti 0.12 -1.69 0.95; Ti 0.50 1.44 1.35; Ti -2.00 -0.08 0.75; N 0.01 -0.44 -2.27; N -1.43 1.75 0.77; N 2.14 1.14 -0.08; N 1.10 -0.29 2.23; Si -1.68 -0.50 -2.34; N -2.71 0.14 -1.13; N 0.45 2.45 -1.57; N -1.46 -2.57 -0.23; N -1.44 -1.61 2.18; Ti 1.58 -1.57 -2.54; N 1.73 -2.81 0.78"}, "total_energies_over_the_lowest_site's_on_the_searches'_settings_eV": {"an_even_sample_of_the_places": [["1 Si, 2 Ti", 0.54], ["3 Si", 0.73], ["4 Ti", 0.99], ["1 Si, 3 Ti", 1.6], ["1 Si, 3 Ti", 1.84], ["1 Si, 3 Ti", 2.15], ["1 Si, 3 Ti", 2.84], ["1 N, 3 Ti", 4.09], ["1 N, 2 Ti", 4.73], ["1 N, 2 Ti", 5.38]], "one_period_of_the_chain": [{"from": "3 Ti", "site_eV": 1.83, "jump_Å": 0.4, "through": "1 Si, 3 Ti", "converged_saddle_eV": 2.12}, {"from": "1 Si, 3 Ti", "site_eV": 2.01, "jump_Å": 0.7, "through": "1 Si, 3 Ti", "top_eV": 1.99}, {"from": "1 Si, 3 Ti", "site_eV": 1.92, "jump_Å": 0.9, "through": "1 Si, 2 Ti", "top_eV": 2.13}, {"from": "2 Si, 2 Ti", "site_eV": 1.57, "jump_Å": 0.9, "through": "1 Si, 2 Ti", "top_eV": 1.58}, {"from": "2 Si, 2 Ti", "site_eV": 0.46, "jump_Å": 2.8, "through": "1 Si, 1 Ti", "rough_path's_top_eV": 2.28}, {"from": "2 Si, 1 Ti", "site_eV": 0.32, "jump_Å": 2.0, "through": "2 Si, 1 Ti", "top_eV": 1.76}, {"from": "2 Si, 2 Ti", "site_eV": 0.98, "jump_Å": 0.7, "through": "2 Si, 2 Ti", "top_eV": 1.21}, {"from": "1 Si, 3 Ti", "site_eV": 0.62, "jump_Å": 2.1, "through": "3 Ti", "top_eV": 1.95}, {"from": "1 Si, 4 Ti", "site_eV": 0.82, "jump_Å": 1.9, "through": "2 Si, 2 Ti", "top_eV": 2.25}, {"from": "2 Si, 2 Ti", "site_eV": 1.42, "jump_Å": 1.2, "through": "1 Si, 2 Ti", "top_eV": 1.72}, {"from": "2 Si, 1 Ti", "site_eV": 1.24, "jump_Å": 2.8, "through": "1 Si, 2 Ti", "rough_path's_top_eV": 1.85}, {"from": "1 Si, 3 Ti", "site_eV": 0.5, "jump_Å": 1.2, "through": "1 Si, 4 Ti", "top_eV": 0.67}, {"from": "2 Ti", "site_eV": 0.19, "jump_Å": 1.2, "through": "2 Ti", "top_eV": 0.26}, {"from": "4 Ti", "site_eV": 0.17, "jump_Å": 2.8, "through": "3 Ti", "top_eV": 1.92}]}}}, "cell 2": {"search": "On the potential, 220 starts, 100 shakes of the lower sites and 441 rough paths gave sites at 132 places over 1 Å apart, and 28 saddles. No saddles were found to join 2 of the paths that were refined, which count by their highest points. In its further search for the lowest site, 1380 starts had the guest in a host atom's place, and that atom in a hole beside it.", "solution_energy_eV": {"r²SCAN": -4.55, "PBEsol": -4.26, "RPBE": -3.79}, "activation_energy_of_permeation_eV": {"r²SCAN": -1.85, "PBEsol": -1.84, "RPBE": -1.24}, "activation_energy_of_diffusion_eV": {"r²SCAN": 2.7, "PBEsol": 2.42, "RPBE": 2.56}, "r²SCAN": {"lowest_site": {"neighbours_Å": "Si 1.63, Ti 2.02, Ti 2.14", "charge_e": -1.51, "cell's_moment_μB": {"with_the_guest": 1.62, "glass_alone": 1.87}, "wavenumbers_per_cm": "266, 362, 814", "partial_volume_Å³": 7.0, "estimated_change_at_a_relaxed_volume_eV": -0.03, "host's_largest_move_Å": "N 3.84", "without_the_guest": "the glass relaxes to another state, at +0.30 eV on the searches' settings", "atoms_near": "Si 0.77 0.65 -1.27; Ti -0.62 -1.36 1.36; Ti -1.43 1.57 0.27; N -0.03 2.17 -1.36; N -2.34 -0.22 1.09; N 0.57 -0.34 -2.69; N 2.49 0.94 -1.10; Si -2.76 -0.65 -0.55; N 2.27 -1.48 1.00; N -1.95 -1.96 -1.21; N -2.73 0.88 -1.37; Si 0.20 0.91 3.05; Si 2.09 -0.41 2.41"}, "highest_saddle": {"neighbours_Å": "Si 1.84, Si 1.85, Ti 2.09", "charge_e": -1.57, "cell's_moment_μB": {"with_the_guest": 1.21, "glass_alone": 1.87}, "wavenumbers_per_cm": "258, 391, 446", "partial_volume_Å³": -0.6, "estimated_change_at_a_relaxed_volume_eV": 0.0, "host's_largest_move_Å": "N 0.97", "without_the_guest": "the glass relaxes back", "atoms_near": "Si -0.10 -1.69 -0.71; Si 0.93 0.27 -1.58; Ti -1.56 -0.08 1.39; N 0.58 -2.32 0.71; N -1.17 1.88 1.20; N -1.83 -1.59 -1.04; Ti -0.89 2.44 -0.81; N 2.69 -0.31 0.86; Ti 1.24 -1.13 2.38; Ti -1.39 -0.16 -2.72; N -2.37 1.33 -1.69; Si 3.08 0.52 -0.72"}, "total_energies_over_the_lowest_site's_on_the_searches'_settings_eV": {"an_even_sample_of_the_places": [["1 Si, 2 Ti", 1.29], ["3 Ti", 1.27], ["1 Si, 3 Ti", 1.77], ["2 Si, 1 Ti", 1.94], ["4 Ti", 2.21], ["2 Si, 1 Ti", 2.18], ["2 Si, 2 Ti", 3.05], ["1 N, 3 Ti", 4.51], ["1 N, 2 Ti", 4.77], ["1 N, 3 Ti", 5.42]], "one_period_of_the_chain": [{"from": "2 Si, 2 Ti", "site_eV": 1.28, "jump_Å": 1.4, "through": "2 Si, 1 Ti", "converged_saddle_eV": 2.73}, {"from": "2 Si, 2 Ti", "site_eV": 2.74, "jump_Å": 0.3, "saddle": "none on the potential"}, {"from": "1 Si, 2 Ti", "site_eV": 2.44, "jump_Å": 1.5, "through": "2 Ti", "top_eV": 2.53}, {"from": "3 Ti", "site_eV": 1.86, "jump_Å": 1.3, "through": "3 Ti", "top_eV": 1.96}, {"from": "1 N, 4 Ti", "site_eV": 1.34, "jump_Å": 1.1, "through": "3 Ti", "top_eV": 1.79}, {"from": "4 Ti", "site_eV": 1.58, "jump_Å": 0.9, "through": "4 Ti", "top_eV": 1.55}, {"from": "4 Ti", "site_eV": 1.08, "jump_Å": 2.1, "through": "1 Si, 2 Ti", "top_eV": 2.49}, {"from": "1 Si, 3 Ti", "site_eV": 1.58, "jump_Å": 0.9, "through": "1 Si, 3 Ti", "top_eV": 1.88}, {"from": "1 Si, 3 Ti", "site_eV": 1.86, "jump_Å": 0.9, "through": "1 Si, 4 Ti", "top_eV": 1.96}, {"from": "4 Ti", "site_eV": 1.64, "jump_Å": 1.4, "through": "3 Ti", "top_eV": 2.39}, {"from": "4 Ti", "site_eV": 2.21, "jump_Å": 2.7, "through": "1 Si, 4 Ti", "top_eV": 2.74}]}}}, "cell 3": {"search": "On the potential, 220 starts, 100 shakes of the lower sites and 626 rough paths gave sites at 126 places over 1 Å apart, and 53 saddles. No saddles were found to join 21 of the paths that were refined, which count by their highest points. In its further search for the lowest site, 1349 starts had the guest in a host atom's place, and that atom in a hole beside it.", "solution_energy_eV": {"r²SCAN": -5.13, "PBEsol": -4.85, "RPBE": -4.35}, "activation_energy_of_permeation_eV": {"r²SCAN": -2.6, "PBEsol": -2.41, "RPBE": -1.87}, "activation_energy_of_diffusion_eV": {"r²SCAN": 2.53, "PBEsol": 2.44, "RPBE": 2.48}, "r²SCAN": {"lowest_site": {"neighbours_Å": "Si 1.67, Si 1.70, Ti 2.27", "charge_e": -1.65, "cell's_moment_μB": {"with_the_guest": 0.0, "glass_alone": 0.0}, "wavenumbers_per_cm": "323, 515, 813", "partial_volume_Å³": 5.8, "estimated_change_at_a_relaxed_volume_eV": -0.01, "host's_largest_move_Å": "N 3.10", "without_the_guest": "the glass relaxes to another state, at +0.47 eV on the searches' settings", "atoms_near": "Si 0.50 0.07 -1.59; Si -1.36 -0.85 0.56; Ti 0.98 -0.42 2.00; N -1.06 -0.55 2.22; N 1.99 -0.86 -1.57; N -2.69 -0.02 -0.08; N -0.71 -0.62 -2.59; N 0.56 1.71 -2.22; N -1.39 -2.51 0.22; N 1.15 -2.52 1.23; Ti -2.34 1.96 0.11; N 2.87 -0.07 1.22; N 0.89 1.55 2.72; N -1.05 2.88 1.25; Ti -2.62 -0.11 -2.16"}, "highest_saddle": {"neighbours_Å": "Si 1.70, Ti 1.98, Ti 2.09", "charge_e": -1.49, "cell's_moment_μB": {"with_the_guest": 1.14, "glass_alone": 0.0}, "wavenumbers_per_cm": "146, 353, 673", "partial_volume_Å³": 3.8, "estimated_change_at_a_relaxed_volume_eV": 0.0, "host's_largest_move_Å": "Si 0.76", "without_the_guest": "the glass relaxes to another state, at -0.01 eV on the searches' settings", "atoms_near": "Si -1.03 1.16 0.71; Ti 1.65 -1.07 0.23; Ti 0.69 1.23 -1.55; N 1.70 -0.52 -1.73; N -0.21 -2.52 0.56; N -1.73 0.31 2.03; Ti 0.23 0.31 2.71; Si -2.35 0.75 -1.41; Si -1.35 -2.53 -0.77; Ti 1.20 2.56 0.95; Ti -1.58 -1.71 1.85; N 1.80 -0.96 2.42; N -0.29 -2.58 -2.13"}, "total_energies_over_the_lowest_site's_on_the_searches'_settings_eV": {"an_even_sample_of_the_places": [["1 Si, 2 Ti", 1.14], ["2 Ti", 1.78], ["2 Si, 2 Ti", 1.68], ["2 Si, 1 Ti", 1.94], ["1 Si, 3 Ti", 2.12], ["1 Si, 3 Ti", 2.88], ["1 Si, 3 Ti", 3.22], ["1 N, 2 Ti", 4.69], ["1 N, 3 Ti", 5.33], ["1 N, 2 Ti", 5.98]], "one_period_of_the_chain": [{"from": "1 Si, 2 Ti", "site_eV": 2.67, "jump_Å": 1.5, "through": "1 Si, 2 Ti", "converged_saddle_eV": 2.58}, {"from": "1 Si, 4 Ti", "site_eV": 2.48, "jump_Å": 1.7, "through": "4 Ti", "top_eV": 2.7}, {"from": "5 Ti", "site_eV": 1.88, "jump_Å": 0.1, "through": "5 Ti", "top_eV": 1.92}, {"from": "5 Ti", "site_eV": 1.68, "jump_Å": 0.9, "through": "3 Ti", "top_eV": 1.73}, {"from": "4 Ti", "site_eV": 1.77, "jump_Å": 1.1, "saddle": "none on the potential"}, {"from": "3 Ti", "site_eV": 2.21, "jump_Å": 0.5, "through": "1 Si, 3 Ti", "top_eV": 2.26}, {"from": "1 Si, 3 Ti", "site_eV": 2.0, "jump_Å": 1.1, "through": "1 Si, 2 Ti", "top_eV": 2.31}, {"from": "1 Si, 3 Ti", "site_eV": 2.2, "jump_Å": 0.1, "through": "1 Si, 4 Ti", "top_eV": 2.3}, {"from": "1 Si, 4 Ti", "site_eV": 2.16, "jump_Å": 0.5, "through": "1 Si, 3 Ti", "top_eV": 2.42}, {"from": "1 Si, 3 Ti", "site_eV": 2.3, "jump_Å": 1.2, "through": "1 Si, 3 Ti", "top_eV": 2.4}, {"from": "4 Ti", "site_eV": 1.65, "jump_Å": 1.7, "through": "3 Ti", "top_eV": 1.62}, {"from": "3 Ti", "site_eV": 1.03, "jump_Å": 2.2, "through": "1 Si, 2 Ti", "rough_path's_top_eV": 1.64}, {"from": "1 Si, 2 Ti", "site_eV": 1.07, "jump_Å": 0.0, "saddle": "none on the potential"}, {"from": "1 Si, 2 Ti", "site_eV": 1.1, "jump_Å": 2.1, "through": "2 Si, 1 Ti", "top_eV": 2.62}, {"from": "2 Si, 1 Ti", "site_eV": 1.98, "jump_Å": 2.1, "through": "3 Si, 3 Ti", "rough_path's_top_eV": 2.58}]}}}}, "doubts": ["Some of these results are doubtful; see the notes after them."], "notes_on_the_results": {"doubts": ["In cell 1, the motion across the highest saddle is chiefly that of the host's atoms, so the guest's own vibrations give a poor prefactor.", "In cell 2, at the lowest site one of the host's N atoms has moved 3.8 Å, to another place. The search can miss lower sites of that sort, and the way to this one wasn't calculated.", "In cell 3, the guest at another site set off a fall of the glass's own, of 0.23 eV in r²SCAN on the searches' settings, so this cell isn't fully settled. Counted from that lower glass, the site was less deep. That glass's own saddles weren't calculated, so the activation energies are unsure by about as much as the fall.", "In cell 3, at the lowest site one of the host's N atoms has moved 3.1 Å, to another place. The search can miss lower sites of that sort, and the way to this one wasn't calculated."]}, "run_times": ["r²SCAN relaxation of the glass alone, in VASP, 3 runs (116 atoms): 669 to 1,014 s each on 16 vCPUs (AMD EPYC, Intel Xeon).", "a map of the guest's sites and hops on the learned potential PET-MAD-S 1.6, 3 runs (117 atoms): 3,005 to 5,886 s each on 32 vCPUs (AMD EPYC, Intel Xeon).", "r²SCAN single points, relaxations and vibrations at the guest's sites, in VASP, 9 runs (117 atoms): 683 to 5,231 s each on 32 vCPUs (AMD EPYC, Intel Xeon).", "final r²SCAN single point without spin, in VASP, 11 runs (116 to 117 atoms): 695 to 1,887 s each on 32 vCPUs (AMD EPYC, Intel Xeon).", "final r²SCAN single point with spin, in VASP, 9 runs (116 to 117 atoms): 1,691 to 4,883 s each on 32 vCPUs (AMD EPYC, Intel Xeon).", "r²SCAN single points with and without spin, in VASP, 8 runs (117 atoms): 579 to 1,062 s each on 16 vCPUs (AMD EPYC, Intel Xeon).", "final PBEsol single point without spin, in VASP, 11 runs (116 to 117 atoms): 246 to 1,603 s each on 32 vCPUs (AMD EPYC, Intel Xeon).", "final RPBE single point without spin, in VASP, 11 runs (116 to 117 atoms): 384 to 705 s each on 32 vCPUs (AMD EPYC, Intel Xeon).", "r²SCAN relaxation of the glass with its guest taken out, in VASP, 23 runs (116 atoms): 678 to 1,518 s each on 16 vCPUs (AMD EPYC, Intel Xeon).", "r²SCAN single points, saddles and vibrations along the guest's chains of hops, in VASP, 3 runs (117 atoms): 6,070 to 12,912 s each on 32 vCPUs (AMD EPYC, Intel Xeon).", "the guest in the host's atoms' places, on the learned potential PET-MAD-S 1.6, 3 runs (117 atoms): 1,631 to 3,258 s each on 32 vCPUs (AMD EPYC, Intel Xeon).", "r²SCAN single points of the guest's gas or crystal, in VASP (2 atoms): 526 s on 16 vCPUs (AMD EPYC).", "PBEsol single points of the guest's gas or crystal, in VASP (2 atoms): 488 s on 16 vCPUs (AMD EPYC).", "RPBE single points of the guest's gas or crystal, in VASP (2 atoms): 416 s on 16 vCPUs (AMD EPYC)."]}